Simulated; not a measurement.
{"formula": "Pd", "space_group": "Fm-3m", "property": "phonon spectrum", "method": {"name": "harmonic phonons by finite displacements in r²SCAN", "program": "The DFT code for the forces and phonopy 4.13 for the interpolation, with our own scripts for the force constants and sums", "known_error": "In our tests on crystals that r²SCAN makes magnetic metals, the highest optical frequency at Γ, without any longitudinal shift, was typically 4% from the measured one and at worst 19% (12 crystals), but it gave a stable ferromagnet (hcp Co) a large imaginary mode in two programs."}, "notes": ["The force constants are from frozen waves at 8 distinct wavevectors, on a superlattice that is at least 11 Å across.", "The electrons are smeared by 0.15 eV, which weakens any anomaly that comes from the Fermi surface.", "The sums over the modes are given whether or not the crystal survives to each temperature, and leave out anharmonicity, thermal expansion, the electrons' part and the spins' part.", "The k-points can move a metal's low modes far: in our tests a denser mesh raised one by half in one metal, and made a large imaginary one real in another.", "The spectrum is that of this magnetic state, and weak moments that the real metal lacks could hide an instability.", "An instability that the Fermi surface causes between the calculated wavevectors could be missed, as could a weak one to a uniform strain.", "The Debye temperature is that of a Debye spectrum with the same mean frequency, and can lie far from the usual one, which rests on the sound waves.", "The dispersion's lines are in the reciprocal axes of the conventional cell, and run from Γ up to the wave that doubles the primitive cell. A point with * is interpolated, which is least sure for the lowest branches, and can make a real mode imaginary."], "caution": "The crystal's structure or ground state is in some doubt; see the notes after the results.", "structure": {"cell": {"a": 3.912}, "sites": [["Pd", "4a", 0, 0, 0]], "relaxed_in": "r²SCAN", "starting_structure": "a measured one from the Crystallography Open Database"}, "values": {"has_imaginary_modes": false, "highest_frequency_cm-1": 221, "frequencies_at_zone_boundary_cm-1": {"L": [104, 104, 221], "X": [149, 149, 214]}, "dispersion_cm-1": {"(ζ, 0, 0)": {"ζ = 0": [0, 0, 0], "ζ = 1/4*": [50, 50, 85], "ζ = 1/2": [99, 99, 154], "ζ = 3/4*": [136, 136, 198], "ζ = 1": [149, 149, 214]}, "(ζ, ζ, 0)": {"ζ = 0": [0, 0, 0], "ζ = 1/4*": [42, 71, 128], "ζ = 1/2": [92, 139, 189], "ζ = 3/4*": [133, 166, 192], "ζ = 1": [149, 149, 214]}, "(ζ, ζ, ζ)": {"ζ = 0": [0, 0, 0], "ζ = 1/8*": [32, 32, 84], "ζ = 1/4": [66, 66, 156], "ζ = 3/8*": [94, 94, 204], "ζ = 1/2": [104, 104, 221]}}, "density_of_states": {"bin_width_cm-1": 20, "percent_of_modes": [0, 1, 3, 5, 9, 18, 18, 12, 7, 18, 9, 0]}, "mean_frequency_cm-1": 140, "debye_temperature_of_the_mean_frequency_K": 268, "widest_gap_cm-1": 0, "zero_point_energy_meV_per_atom": 26.0, "vibrational_free_energy_meV_per_atom": {"50 K": 25, "100 K": 21, "200 K": 0, "298 K": -33, "600 K": -178, "1000 K": -430}, "vibrational_entropy_J_per_K_mol_atoms": {"50 K": 3.8, "100 K": 13.1, "200 K": 27.4, "298 K": 36.8, "600 K": 53.8, "1000 K": 66.5}, "isochoric_heat_capacity_J_per_K_mol_atoms": {"50 K": 8.5, "100 K": 17.8, "200 K": 22.8, "298 K": 23.9, "600 K": 24.7, "1000 K": 24.9}, "isochoric_specific_heat_at_298_K_J_per_g_K": 0.225, "mean_on_site_force_constant_N_per_m": {"Pd": 135}, "rms_displacement_along_one_axis_at_298_K_Å": {"Pd": 0.079}, "rms_displacement_along_one_axis_at_0_K_Å": {"Pd": 0.036}}, "measured": ["The measured heat capacity is 26 J/(K·mol of atoms), at 298 K (quoted by the CRC Handbook of Chemistry and Physics, 2000).", "The measured standard entropy is 37.6 J/(K·mol of atoms), at 298 K (quoted by the CRC Handbook of Chemistry and Physics, 2000).", "A measured heat capacity is at constant pressure, and so tends to lie above one at constant volume. It also includes any share of the spins and of the conduction electrons.", "A measured entropy includes any share of the spins and of the conduction electrons, and what expansion adds, which a value at a fixed volume leaves out.", "Measured: Debye temperature 275 K (fcc, 298 K, calorimetric).", "Measured: Debye temperature 275 K.", "Measured: Debye temperature 274 K (compiled low-temperature limit).", "Measured: heat capacity 25.9 J/(K·mol of atoms) (273 to 373 K, 99.5% purity).", "Measured: heat capacity 26.3 J/(mol K) (273 to 373 K, mean over range).", "Measured: heat capacity 6.21 cal/(mol K) (fcc).", "Measured: standard entropy 8.9 cal/(mol K), or 37.2 J/(K·mol of atoms) (298 K).", "Measured: standard entropy 37.57 J/(mol K) (298.15 K)."], "ground_state": {"method": "r²SCAN", "program": "dft", "energy_above_hull_meV_per_atom": 0, "magnetic_order": "ferromagnetic"}, "notes_on_the_results": {"notes": ["The zone's boundary is listed only where a wave doubles the cell. The softest mode there moves the atoms mostly across the wavevector.", "The spectrum has no gap wider than 6 cm⁻¹.", "The forces are those of its calculated ferromagnetic order at 0 K.", "The remaining notes are on the crystal's structure and ground state.", "Learned potentials relaxed some other structures of this formula and put them higher, and DFT didn't calculate them, so one may still be lower.", "DFT often gives a metal weak moments that the real one lacks, so this one's may not be real."]}, "run_times": {"this_property": ["r²SCAN single point, 3 runs (1 atom, 24×24×24 k-mesh, spin-polarised): 6 to 14 s each on 4 vCPUs, summing to 31 s.", "r²SCAN single point, 7 runs (spin-polarised): from 63 s (2 atoms, 6,912 k-points) to 3.5 min (4 atoms, 3,456 k-points) on 16 vCPUs, summing to 17 min.", "phonopy, phonon spectrum and thermal properties from given force constants (1 atom): 2 s on 4 vCPUs (AMD EPYC).", "phonopy, phonon density of states from given force constants (1 atom): 2 s on 4 vCPUs (AMD EPYC).", "phonopy, phonon dispersion from given force constants (1 atom): 2 s on 4 vCPUs (AMD EPYC).", "Together these used 4.6 vCPU-hours."]}}